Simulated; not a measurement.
{"material": "CoSn₃ with Ag on 3 of 8 Co sites and Zn on 10 of 24 Sn sites", "family": "alloyed compounds of solder joints and wire bonds", "design": {"compound": "CoSn3", "pad_additive": "Ag", "pad_percent": 40, "solder_additive": "Zn", "solder_percent": 40}, "method": "r²SCAN with PAW at 550 eV and 0.25 eV of Methfessel–Paxton smearing, on a k-mesh that stands for a block about 54 Å wide (80 Å for cells of up to eight atoms). The cell and atoms are relaxed within their starting symmetry, from a measured structure or a listed one that a learned potential may have relaxed. Additives sit where the learned potential PET-MAD, by relaxing candidates, finds them lowest. The elements and rivals were relaxed beforehand in the same way. Where a crystal has no moments and its bands overlap by under 0.4 eV, its gap is given too, in r²SCAN and HSE06, without spin–orbit coupling.", "check_against_measurements": {"summary": "For plain compounds the change of volume passed its check against diffraction, where differences between two missed by 1.6 percentage points (root mean square, 106 crystals), or 2.1 for those of Fe and Co (19). So did an additive's effect on it in alloys without Fe or Co, missing by 0.8 in 10 series. The heat was compared with calorimetry on 52 crystals, and on 11 additions, whose effects it missed by 3.7 kJ for each mole of atoms, against a bar of 2.5, and the energy above rivals is unchecked.", "properties": {"change of volume": {"bar": "missed, with an error in an additive's effect of 1.01 percentage points in alloys with Fe or Co, the only ones that missed, against a bar of 1 and 1.7 for predicting no change", "least_change_taken_as_resolved": "2.2 percentage points"}, "heat of reaction": {"bar": "missed, with an error in a change of 11 kJ for each mole of atoms, against a bar of 8 and 27 for predicting no change", "least_change_taken_as_resolved": "11.1 kJ/mol of atoms"}}}, "no_result": "The crystal did not come to rest.", "run_times": ["search of arrangements with the learned potential PET-MAD (32 atoms): 491 s on 16 vCPUs (AMD EPYC).", "r²SCAN relaxation of the cell (32 atoms): 5,440 s on 16 vCPUs (Intel Xeon).", "r²SCAN relaxation of the cell, 8 runs (32 atoms): 4,903 to 6,872 s each on 60 vCPUs (Intel Xeon)."]}